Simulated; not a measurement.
{"formula": "C8H11NO7", "space_group": "P-1", "property": "surface energy and band edges", "of": {"face": "(0 1 -1)", "termination": "H, with O at 0.95 Å, half a plane of H at 1.27 Å, half a plane of H at 1.63 Å, H at 1.75 Å, NHO at 2.25 Å, H2O at 2.46 Å and H3O at 3.10 Å beneath it as cut"}, "method": {"name": "r²SCAN+rVV10 on a slab, with HSE06 for the band edges that are marked so", "program": "dft", "known_error": "In our tests on ten faces, ionisation energies were on average 0.4 eV off in HSE06 and 0.8 in r²SCAN, and up to 1.1 and 1.7 too low (MgO), and seven faces' affinities 0.3 and 0.4 eV off on average, and up to 0.9 and 1.2; the surface energy is untested."}, "notes": ["Layers, chains or molecules can stay where the learned potential left them, with forces under the limit, so the outer atoms' moves are unsure.", "The cut isn't flat, but goes round some atoms.", "The cut breaks only hydrogen bonds, 6.3 H···O (1.98 to 2.22 Å) per nm², for the two new faces together.", "The slab is bare and stoichiometric. A learned potential (PET-OMat) chose its cut and starting positions, from which r²SCAN+rVV10 relaxed it, with its middle held. A reconstruction may have been missed.", "The remaining notes are on the crystal's structure and ground state.", "The gap in r²SCAN+rVV10 is typically 20 to 30% too narrow, by our tests."], "caution": "Some of these results are doubtful; see the notes after them.", "structure": {"cell": {"a": 6.582, "b": 8.942, "c": 9.278, "alpha": 100.55, "beta": 109.94, "gamma": 112.3}, "sites": [["C", "2i", 0.0403, 0.2101, 0.3066], ["C", "2i", 0.175, 0.3838, 0.4347], ["C", "2i", 0.1869, 0.5286, 0.395], ["C", "2i", 0.2908, 0.4024, 0.6004], ["C", "2i", 0.3095, 0.6914, 0.5167], ["C", "2i", 0.4136, 0.5642, 0.7219], ["C", "2i", 0.4265, 0.7096, 0.6826], ["C", "2i", 0.4343, 0.1168, 0.1861], ["H", "2i", 0.0861, 0.238, 0.7687], ["H", "2i", 0.1008, 0.5144, 0.2673], ["H", "2i", 0.1284, 0.8157, 0.165], ["H", "2i", 0.123, 0.3844, 0.9327], ["H", "2i", 0.1511, 0.2063, 0.9456], ["H", "2i", 0.1805, 0.9315, 0.9255], ["H", "2i", 0.1931, 0.1626, 0.5396], ["H", "2i", 0.3005, 0.7067, 0.0042], ["H", "2i", 0.4075, 0.9289, 0.5782], ["H", "2i", 0.4387, 0.6815, 0.1607], ["H", "2i", 0.4979, 0.5772, 0.8492], ["O", "2i", 0.0421, 0.0824, 0.3404], ["O", "2i", 0.0808, 0.8004, 0.843], ["O", "2i", 0.2828, 0.2641, 0.6448], ["O", "2i", 0.2991, 0.6191, 0.0519], ["O", "2i", 0.3112, 0.8269, 0.4726], ["O", "2i", 0.3126, 0.1032, 0.0399], ["O", "2i", 0.4391, 0.9893, 0.224], ["N", "2i", 0.0574, 0.2549, 0.8709]], "relaxed_in": "r²SCAN+rVV10", "starting_structure": "a measured one from the Crystallography Open Database", "slab": {"atoms": 162, "thickness_A": 21.0, "surface_cell": {"a": 6.58, "b": 9.63, "gamma": 90.1}}}, "values": {"surface_energy_J_per_m2": 0.23, "ionisation_energy_eV": 4.84, "electron_affinity_eV": 2.89, "ionisation_energy_hse06_eV": 5.27, "electron_affinity_hse06_eV": 2.57, "gap_at_face_eV": 1.95, "tensile_surface_stress_averaged_over_directions_N_per_m": -0.1, "outer_atoms_move_out_from_slab_middle_A": {"H": -0.89}}, "ground_state": {"method": "r²SCAN+rVV10", "program": "dft", "energy_above_hull_meV_per_atom": 108, "magnetic_order": "none"}, "notes_on_the_results": {"notes": ["Relaxing moves H atoms by up to 1.4 Å, so the values are of a face that has rearranged, and may no longer end as it was cut."]}, "run_times": {"this_property": ["The learned potential PET-OMat, first guess at the structure, which DFT may not use (54 atoms): 27 s on 4 vCPUs (Intel Xeon).", "The learned potential PET-OMat, screening and relaxations of candidate slabs, 4 runs: from 6.9 min (at most 128 atoms, 1 face) to 22 min (at most 200 atoms, 7 faces) on 16 vCPUs, summing to 48 min.", "r²SCAN+rVV10 relaxation in a fixed cell, 8 runs (cell with vacuum): from 20 s (108 atoms, 4 k-points, 10 steps) to 96 s (162 atoms, 4 k-points, 11 steps) on 16 vCPUs, summing to 7.9 min.", "r²SCAN+rVV10 single point, 15 runs: from 6 s (54 atoms, 45 k-points) to 58 s (162 atoms, 9 k-points, cell with vacuum) on 16 vCPUs, summing to 6.5 min.", "r²SCAN+rVV10 single point with band energies, 5 runs: from 7 s (54 atoms, 24 k-points, bands at 1 k-point) to 1.7 min (162 atoms, 9 k-points, bands at 17 k-points, cell with vacuum) on 16 vCPUs, summing to 4.4 min.", "HSE06 single point with band energies (54 atoms, 24 k-points, bands at 1 k-point): 23 s on 32 vCPUs (Intel Xeon).", "HSE06 single point, 4 runs (108 atoms, 4 k-points, cell with vacuum): 43 s to 1.9 min each on 16 vCPUs, summing to 4.7 min.", "Together these used 19 vCPU-hours.", "These runs were for 4 cuts of its faces together."]}}